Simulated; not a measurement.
{"formula": "Hf3Nb3Ru10B4", "space_group": "Amm2", "property": "Mössbauer parameters", "of": {"nucleus": "99Ru"}, "method": {"name": "r²SCAN", "program": "dft", "known_error": "In our tests its isomer shifts missed 11 measured ones by 0.06 mm/s on average, of a range of 1.9."}, "notes": ["The parameters are for atoms at rest. Velocities are for the γ ray of 89.4 keV. The coupling is eQVzz, for the excited level's tabulated quadrupole moment Q of +231 mb (Stone, IAEA, INDC(NDS)-0833, 2021). A site's number counts its element's sites in the structure's order.", "The isomer shift is against Ru metal, from the density at the nucleus by a straight line that is fitted to the measured shifts of 11 sites. Four of those are complex ions, which we calculated in salts of our own choice. We haven't compared this nucleus's calculated couplings with measured ones.", "Spin–orbit coupling is left out, which can move the gradients at and beside Hf. In our tests it moved some heavy elements' by next to nothing, and Bi's in Bi₂Se₃ by over half.", "Where the asymmetry is near 1, the signs and Vzz's axis say little."], "structure": {"cell": {"a": 3.071, "b": 13.295, "c": 13.295}, "sites": [["Hf", "2a", 0, 0, 0], ["Hf", "4d", 0, 0.1758, 0.3238], ["Nb", "2a", 0, 0, 0.6479], ["Nb", "4d", 0, 0.2494, 0.0739], ["Ru", "2b", 0.5, 0, 0.3254], ["Ru", "2b", 0.5, 0, 0.8208], ["Ru", "4e", 0.5, 0.1045, 0.5033], ["Ru", "4e", 0.5, 0.1059, 0.1485], ["Ru", "4e", 0.5, 0.1744, 0.7172], ["Ru", "4e", 0.5, 0.176, 0.9294], ["B", "2a", 0, 0, 0.2035], ["B", "2a", 0, 0, 0.4463], ["B", "4d", 0, 0.1215, 0.8238]], "relaxed_in": "r²SCAN", "starting_structure": "a guess, made by putting other elements into another crystal's structure, and relaxing or resizing it with learned potentials"}, "values": {"sites": {"Ru1": {"isomer_shift_mm_per_s": -0.13, "quadrupole_coupling_mm_per_s": 0.6, "Vzz_1e21_V_per_m2": 7.76, "asymmetry": 0.69, "Vzz_axis": "along a"}, "Ru2": {"isomer_shift_mm_per_s": -0.12, "quadrupole_coupling_mm_per_s": 0.69, "Vzz_1e21_V_per_m2": 8.87, "asymmetry": 0.66, "Vzz_axis": "along a"}, "Ru3": {"isomer_shift_mm_per_s": -0.12, "quadrupole_coupling_mm_per_s": -0.36, "Vzz_1e21_V_per_m2": -4.64, "asymmetry": 0.82, "Vzz_axis": "at 62° to its shortest bond (to B)"}, "Ru4": {"isomer_shift_mm_per_s": -0.13, "quadrupole_coupling_mm_per_s": -0.25, "Vzz_1e21_V_per_m2": -3.19, "asymmetry": 0.78, "Vzz_axis": "at 67° to its shortest bond (to B)"}, "Ru5": {"isomer_shift_mm_per_s": -0.13, "quadrupole_coupling_mm_per_s": 0.29, "Vzz_1e21_V_per_m2": 3.79, "asymmetry": 0.73, "Vzz_axis": "along a"}, "Ru6": {"isomer_shift_mm_per_s": -0.13, "quadrupole_coupling_mm_per_s": 0.17, "Vzz_1e21_V_per_m2": 2.25, "asymmetry": 0.93, "Vzz_axis": "along a"}}, "mean_isomer_shift_mm_per_s": -0.13}, "ground_state": {"method": "r²SCAN", "program": "dft", "energy_above_hull_meV_per_atom": 0, "magnetic_order": "none"}, "notes_on_the_results": {"notes": ["By Löwdin's projections, Ru1's d orbitals hold 7.26 electrons, and dxy + dx²−y² − (dxz + dyz)/2 − dz² is +0.11, with z along the axis of Vzz; Ru2's d orbitals hold 7.23 electrons, and dxy + dx²−y² − (dxz + dyz)/2 − dz² is +0.11, with z along the axis of Vzz; Ru3's d orbitals hold 7.27 electrons, and dxy + dx²−y² − (dxz + dyz)/2 − dz² is −0.08, with z along the axis of Vzz. These counts move charge from anions to cations, so they compare only between sites with like neighbours, and to about 0.03 electron. A positive imbalance makes Vzz more positive, but uneven p orbitals, which aren't counted, often outweigh it."]}, "run_times": {"this_property": ["r²SCAN single point with electric field gradients, 2 runs (20 atoms): 26 s (324 k-points) and 48 s (704 k-points) on 16 vCPUs (AMD EPYC).", "r²SCAN single point (20 atoms, 324 k-points): 55 s on 16 vCPUs (Intel Xeon).", "Together these used 34 vCPU-minutes."]}}